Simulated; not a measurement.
{"formula": "ScMn4Al8", "space_group": "I4/mmm", "property": "surface energy and work function", "of": {"face": "(1 1 0)", "termination": "half a plane of Mn, with 2 Al at 1.01 Å beneath it as cut"}, "method": {"name": "r²SCAN on a slab", "program": "dft", "known_error": "In our r²SCAN tests on four faces of Fe and Ni, work functions were 0.25 to 1.0 eV too low, and Fe's mean surface energy matched measurement; other magnets' are untested."}, "notes": ["The slab was started in the crystal's magnetic order, and no other was tried at the face.", "The surface stress is rough: in our test on one face of a metal, it went from 0.8 to 1.9 N/m with the mesh and the thickness.", "The moments are sizes, for each element's outermost atoms, however deep those lie. Each is within a sphere whose radius is about 0.4 of its atom's shortest bond, so a change in that bond at the face changes the value by that alone.", "The cut leaves half of one plane on each side, and a face that ends in a whole plane can have very different values.", "The cut breaks 31.9 Al–Al (2.85 to 3.23 Å), 25.5 Mn–Al (2.55 to 2.65 Å) and 6.4 Sc–Mn (3.35 Å) bonds per nm², for the two new faces together.", "The slab is bare and stoichiometric. A learned potential (PET-OMat) chose its cut and starting positions, from which r²SCAN relaxed it. A reconstruction may have been missed, and no other thickness was tried.", "The remaining notes are on the crystal's structure and ground state.", "r²SCAN can give a metal moments that are too large, or that the real one lacks, and can choose the wrong order."], "caution": "The crystal's structure or ground state is in some doubt; see the notes after the results.", "values": {"surface_energy_J_per_m2": 1.83, "work_function_eV": 4.4, "tensile_surface_stress_averaged_over_directions_N_per_m": 1.2, "outer_atoms_move_out_from_slab_middle_A": {"Mn": 0.14}, "moment_within_spheres_of_topmost_atoms_μB": {"Mn": 3.83}, "their_moment_within_spheres_in_the_crystal_μB": {"Mn": 2.6}}, "structure": {"cell": {"a": 8.785, "c": 5.046}, "sites": [["Sc", "2a", 0, 0, 0], ["Mn", "8f", 0.25, 0.25, 0.25], ["Al", "8i", 0.338, 0, 0], ["Al", "8j", 0.2814, 0.5, 0]], "relaxed_in": "r²SCAN", "starting_structure": "a measured one from the Crystallography Open Database", "slab": {"atoms": 52, "thickness_A": 12.4, "surface_cell": {"a": 5.05, "b": 12.42, "gamma": 90.0}}}, "ground_state": {"method": "r²SCAN", "program": "dft", "energy_above_hull_meV_per_atom": 17, "magnetic_order": "antiferromagnetic"}, "notes_on_the_results": {"notes": ["Another cut of this face gives 1.82 J/m², as the mean of its two sides.", "The remaining notes are on the crystal's structure and ground state.", "Against the structure on which the magnetic orders were first compared, the lowest one's relaxation strains the crystal by up to 2.7% and shifts atoms by up to 0.04 Å."]}, "run_times": {"this_property": ["The learned potential PET-OMat, first guess at the structure, which DFT may not use (26 atoms): 14 s on 4 vCPUs (Intel Xeon).", "The learned potential PET-OMat, screening and relaxations of candidate slabs, 4 runs: from 58 s (at most 96 atoms, 1 face) to 3.9 min (at most 191 atoms, 6 faces) on 16 vCPUs (AMD EPYC), summing to 7.6 min.", "r²SCAN relaxation in a fixed cell, 5 runs (spin-polarised, cell with vacuum, 5 steps): from 2.7 min (52 atoms, 24 k-points) to 9.2 min (78 atoms, 20 k-points) on 16 vCPUs, summing to 21 min.", "r²SCAN single point, 3 runs (spin-polarised): from 6 s (26 atoms, 630 k-points) to 10 s (78 atoms, 42 k-points, cell with vacuum) on one H100 GPU, summing to 25 s.", "r²SCAN single point (26 atoms, 616 k-points, spin-polarised): 6.1 min on 4 vCPUs (Intel Xeon 6975P-C).", "r²SCAN single point, 4 runs (spin-polarised): from 59 s (52 atoms, 55 k-points, cell with vacuum) to 5.3 min (78 atoms, 42 k-points, cell with vacuum) on 16 vCPUs (AMD EPYC), summing to 8.4 min.", "Together these used 10 vCPU-hours and 25 s of an H100.", "These runs were for 5 cuts of its faces together."]}}